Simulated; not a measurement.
{"formula": "Sr2Mg12Au7", "space_group": "P-6", "property": "orbital make-up of the electronic states", "method": {"name": "r²SCAN, with Löwdin's projections of the states", "program": "our DFT code", "known_error": "In our tests on 61 crystals, our DFT code and VASP agreed within 0.05 eV on a centre and 1 point on a share nine times in ten, but another choice of orbitals often changes a share by 10 to 60% of itself, and typically moves a centre by 0.1 eV, or by 0.3 for an early metal's d and 0.7 for a metal's p."}, "notes": ["Our DFT code projects the states on free atoms' orbitals, made orthogonal by Löwdin's method, and our own script averages over energy, so counts and shares are approximate.", "A shell's centre is the mean energy of the middle 80% of its filled states, over all its element's atoms, and its marks are the means around their 10% and 90% points. Its count includes its share of the bonds, so a formally empty shell has one too.", "Energies are from the Fermi level, and states are counted down to −12 eV. A shell may have gaps between its marks, so its centre is a mean and needn't be a level. Weight in a distant band can pull a mark far out, and the centre too.", "Densities of states are of both spins, and are converged to about 5%, except beside narrow peaks and in dips. Those at the Fermi level are averaged over about 0.1 eV, so beside a steep edge they take in its tail.", "The empty d shell of Sr is projected on for the shares, and not for the counts.", "The d shell of Sr is wide enough to take in part of the neighbours' states, so its weight at the Fermi level can be too high.", "These states are calculated without spin–orbit coupling, which would split Au 5d."], "caution": "Some of these results are doubtful; see the notes after them.", "structure": {"cell": {"a": 11.094, "c": 4.256}, "sites": [["Sr", "1a", 0, 0, 0], ["Sr", "1d", "1/3", "2/3", 0.5], ["Mg", "3j", 0.1009, 0.3865, 0], ["Mg", "3j", 0.3898, 0.2119, 0], ["Mg", "3k", 0.0501, 0.7627, 0.5], ["Mg", "3k", 0.5427, 0.1145, 0.5], ["Au", "1e", "2/3", "1/3", 0], ["Au", "3j", 0.0736, 0.6177, 0], ["Au", "3k", 0.2552, 0.0417, 0.5]], "relaxed_in": "r²SCAN", "starting_structure": "a calculated one from the Alexandria database"}, "values": {"filled_shells": {"Au 5d": {"electrons_per_atom": 9.8, "centre_eV": -5.08, "lower_mark_eV": -5.5, "upper_mark_eV": -4.7}}, "states_at_the_fermi_level_per_eV_per_atom": 0.43, "mean_states_per_eV_per_atom_in_ranges_from_the_fermi_level": {"−1.5 to 0 eV": 0.34, "−0.3 to 0 eV": 0.39, "0 to 0.3 eV": 0.43, "0 to 1.5 eV": 0.4}, "shares_at_the_fermi_level_percent": {"Sr 4d": 18, "Au 5d": 3, "the rest": 78}, "states_at_the_fermi_level_per_eV_per_atom_of_its_element": {"Sr 4d": 0.84, "Au 5d": 0.044}}, "ground_state": {"method": "r²SCAN", "program": "our DFT code", "energy_above_hull_meV_per_atom": 0, "magnetic_order": "none"}, "notes_on_the_results": {"notes": ["Within 1.5 eV of the Fermi level the density of states, per eV and atom and averaged over about 0.1 eV, is highest (0.43) at the Fermi level. Within 1.5 eV of the Fermi level it is lowest (0.24) at −1.15 eV.", "The rest of the states lies in shells that aren't named, such as most elements' outer s, or in no orbital, as between the atoms. At the Fermi level it is so large that the named shells are a poor description. Most metals' empty p shells aren't projected on, so their neighbours' counts and shares take in part of that weight."]}, "run_times": {"this_property": ["Our DFT code, r²SCAN single point with density of states, 2 runs (21 atoms, 128 k-points, 784-point k-mesh for the density of states): 1.7 to 2.1 min each on 16 vCPUs.", "Of these, the runs added for the analysis of the shells (methods run: r²SCAN) used 33 vCPU-minutes.", "Of these, the runs added for the analysis of the Fermi level (methods run: r²SCAN) used 27 vCPU-minutes.", "A calculation may also rest on runs that weren't added for it."]}}